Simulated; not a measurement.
{"formula": "RbKBr2", "space_group": "P4/mmm", "property": "spin–orbit splittings at the band edges", "method": {"name": "r²SCAN with spin–orbit coupling", "program": "dft", "known_error": "In our tests on 11 semiconductors with no atom heavier than tellurium, r²SCAN's split-off energies were typically 5% under the measured ones (in Carrier and Wei, arXiv:cond-mat/0403409), while its gaps are usually too narrow, and its spin splittings have had only one test against measurement (Sakano et al., arXiv:1205.3005)."}, "notes": ["The bands, and so the gap, were made self-consistent with spin–orbit coupling, with no atom moved.", "The crystal has an inversion, which with time reversal keeps every level twofold, so no band's spins are split.", "The remaining notes are on the crystal's structure and ground state.", "The gap of a halide in r²SCAN+rVV10 is typically 25 to 35% too narrow, by our tests."], "caution": "Some of these results are doubtful; see the notes after them.", "structure": {"cell": {"a": 4.744, "c": 6.708}, "sites": [["Rb", "1a", 0, 0, 0], ["K", "1d", 0.5, 0.5, 0.5], ["Br", "1b", 0, 0, 0.5], ["Br", "1c", 0.5, 0.5, 0]], "relaxed_in": "r²SCAN+rVV10", "starting_structure": "a calculated one from the Open Quantum Materials Database"}, "values": {"r²SCAN_gap_without_the_coupling_eV": 5.01, "r²SCAN_gap_with_the_coupling_eV": 4.85, "valence_top_at": "Γ", "conduction_bottom_at": "Γ", "valence_spin_splitting_meV": 0, "valence_spin_splitting_coefficient_α_eV_Å": 0, "conduction_spin_splitting_meV": 0, "conduction_spin_splitting_coefficient_α_eV_Å": 0}, "ground_state": {"method": "r²SCAN+rVV10", "program": "dft", "energy_above_hull_meV_per_atom": 11, "magnetic_order": "none"}, "notes_on_the_results": {"notes": ["Without the coupling, the valence edge at Γ has three levels within 8.4 meV. With it, the second pair of levels there lies 13 meV lower than the first, and the third 257 meV lower. The closest fit to one threefold level has a split-off energy of 250 meV. That doesn't count as a value, since without the coupling another level lies only 240 meV beyond them, and may be among those pairs.", "Without the coupling, the conduction edge isn't a threefold level that lies clear of the other bands, so it gets no split-off energy.", "The remaining notes are on the crystal's structure and ground state.", "Another structure of this formula, one from Alexandria in space group R-3m, lies 6 meV per atom below the crystal."]}, "run_times": {"this_property": ["r²SCAN single point, 2 runs (4 atoms): 7 s (64 k-points) and 7 s (256 k-points) on 4 vCPUs (Intel Xeon).", "r²SCAN single point with band energies, 2 runs (4 atoms, 64 k-points): 5 s (bands at 3 k-points) and 8 s (bands at 61 k-points) on 4 vCPUs (Intel Xeon).", "r²SCAN+SOC single point with band energies (4 atoms, 64 k-points, with a search for the band edges over many further k-points): 5 s on 16 vCPUs (Intel Xeon).", "Together these used 3.1 vCPU-minutes."]}}